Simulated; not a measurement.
{"material": "amorphous Hf₆₃Ti₂₇Si₁₀ oxide", "family": "amorphous high-κ oxides", "design": {"base": "Hf", "second": "Ti", "second_percent": 27, "third": "Si", "third_percent": 10, "fourth": null, "fourth_percent": 0, "nitrogen": 0}, "nominal_atomic_percent": {"Hf": 21.0, "O": 66.67, "Si": 3.33, "Ti": 9.0}, "method": "One cell of this glass, which learned potentials quenched from the melt and DFT then relaxed. One cell's values scatter about the glass's. Springs kept the hot anions from pairing. So fast a quench leaves more disorder than a real glass has, and the composition may really crystallise or unmix. VASP then calculated the cells in r²SCAN+rVV10 at one k-point, without spin. A cell counts as relaxed if no force is over 0.15 eV/Å. A learned potential proposes how the ions follow a strain or a field, and directions in which it slides are pinned. That can leave one cell's modulus a fifth too high. The moduli are Voigt's averages, an upper bound. Neighbours are counted within 1.32 times the cation's usual distance to its three nearest anions, and their means are over the cations. The mean bond length averages each kind of bond's median. The formation energy is from the elements' crystals and molecules, whose runs had their own cutoff and k-meshes, with no correction. The electrons' responses are plain r²SCAN's. The spectrum is of independent electrons on a finer mesh, with the empty bands raised by HSE06's shift. Tauc's line is fitted where α is 30,000 to 200,000 per cm, and no gap is given where it ends well below the cells' lowest transitions. The index is at 633 nm, from ε∞ in a finite field, with that spectrum's dispersion.", "check_against_measurements": {"summary": "Against measurements on dense films and bulk glasses of oxides and oxynitrides, this method's mean error, and its root-mean-square error in a change, were: density 1% low and 5% (45 cases); Young's modulus 18% low and 21% (29 cases); index 1% high and 3% (34 cases); dielectric constant κ 3% low and 37% (76 cases); Tauc gap 13% low and 23% (31 cases, and 1 with no value). Over amorphous materials of all sorts, they were 1% high and 2% for 50 bond lengths, and 1% high and 13% for 53 coordination numbers. No formation energy or thermal conductivity was compared.", "properties": {"density": {"bar": "met", "least_change_taken_as_resolved": "12%"}, "Young's modulus": {"bar": "missed, with an error in a change of 21% (23% among films), against a bar of 11% and 64% for predicting no change", "least_change_taken_as_resolved": "26%"}, "refractive index": {"bar": "missed, with an error in a change of 4.1% among films, against a bar of 3.5% and 19% for predicting no change", "least_change_taken_as_resolved": "7%"}, "dielectric constant κ": {"bar": "missed, with an error in a change of 37% (45% among films), against a bar of 15% and 90% for predicting no change", "least_change_taken_as_resolved": "57%"}, "Tauc gap": {"bar": "missed, with an error in a change of 23%, against a bar of 9% and 39% for predicting no change", "least_change_taken_as_resolved": "26%"}, "mean bond length": {"bar": "missed, with an error in a change of 2.7% among films, against a bar of 2% and 22% for predicting no change", "least_change_taken_as_resolved": "4%"}, "mean coordination number": {"bar": "missed, with an error in a change of 13% (15% among films), against a bar of 10% and 69% for predicting no change", "least_change_taken_as_resolved": "17%"}}}, "atoms_in_the_cell": {"Hf": 21, "O": 68, "Si": 4, "Ti": 9}, "density_g_per_cm3": 7.293, "youngs_modulus_gpa": 123.264, "mean_coordination": 6.0, "mean_bond_length_angstrom": 2.036, "formation_energy_ev_per_atom": -3.502, "bulk_modulus_gpa": 124.138, "shear_modulus_gpa": 46.183, "failures": [], "structure_from_the_learned_potential": {"cubic_cell_side_angstrom": 10.731, "positions_angstrom": {"Hf": [[8.389, 3.5, 0.675], [3.686, 4.312, 3.775], [5.347, 2.469, 0.86], [8.155, 7.41, 5.564], [5.472, 7.875, 0.402], [4.788, 8.006, 4.361], [9.882, 10.313, 3.203], [10.317, 8.57, 0.382], [6.96, 1.348, 3.672], [9.511, 3.249, 8.283], [0.942, 3.183, 2.376], [4.628, 0.253, 9.276], [9.816, 8.693, 7.916], [1.933, 0.647, 4.374], [3.446, 5.538, 6.837], [1.338, 7.699, 4.997], [5.455, 4.977, 9.589], [2.188, 3.58, 9.419], [7.977, 10.728, 0.275], [1.531, 0.525, 7.866], [6.684, 4.067, 6.046]], "O": [[10.062, 10.661, 1.039], [1.829, 6.871, 6.884], [0.89, 10.671, 9.75], [6.216, 6.899, 9.246], [6.319, 10.148, 7.965], [6.125, 7.886, 5.901], [7.955, 8.112, 7.517], [6.635, 3.53, 10.281], [10.326, 4.539, 2.957], [3.006, 1.76, 8.752], [0.51, 6.828, 3.332], [3.266, 10.147, 7.993], [5.141, 3.984, 2.323], [2.734, 5.619, 4.984], [8.999, 1.832, 9.88], [2.982, 10.601, 2.941], [2.617, 3.758, 7.364], [0.355, 4.673, 8.713], [7.942, 5.505, 6.085], [5.181, 1.147, 2.56], [6.368, 0.947, 5.573], [1.325, 5.696, 10.615], [0.924, 9.369, 7.341], [1.508, 2.622, 0.388], [10.03, 2.579, 1.271], [6.274, 0.822, 10.41], [0.489, 2.188, 8.725], [4.577, 9.384, 1.338], [8.893, 0.504, 7.063], [10.122, 7.682, 6.056], [8.981, 1.079, 4.48], [9.074, 9.59, 9.644], [1.335, 8.223, 1.101], [5.348, 4.787, 7.556], [2.471, 2.643, 3.738], [5.28, 5.783, 4.213], [7.991, 6.777, 3.536], [9.844, 2.945, 6.34], [3.114, 8.711, 5.495], [3.017, 7.551, 3.287], [5.945, 9.531, 3.772], [9.455, 8.473, 2.178], [7.045, 3.216, 4.288], [7.243, 8.866, 0.771], [5.858, 7.463, 2.516], [5.305, 1.719, 7.925], [0.511, 0.873, 6.005], [10.293, 7.26, 9.241], [3.524, 6.842, 0.608], [4.532, 3.497, 5.559], [7.284, 2.196, 1.678], [8.486, 9.141, 4.368], [5.908, 5.848, 0.716], [3.866, 0.954, 0.479], [2.973, 1.122, 6.111], [7.997, 4.946, 1.97], [0.747, 9.562, 4.229], [2.287, 4.851, 2.335], [4.303, 7.383, 7.446], [3.295, 5.536, 9.055], [0.461, 1.263, 3.163], [9.906, 6.413, 0.724], [2.235, 7.963, 9.289], [4.972, 8.978, 9.499], [7.559, 2.885, 7.457], [9.048, 4.728, 9.814], [7.893, 10.635, 2.389], [4.08, 3.619, 10.383]], "Si": [[10.44, 5.724, 9.902], [2.579, 6.629, 10.058], [4.127, 0.059, 1.865], [9.704, 1.391, 5.918]], "Ti": [[2.739, 8.412, 7.557], [7.379, 8.747, 2.845], [0.097, 1.379, 10.566], [6.313, 5.569, 2.535], [2.022, 6.805, 2.068], [3.877, 2.398, 6.935], [6.974, 0.949, 7.195], [9.57, 6.118, 2.572], [6.027, 8.211, 7.928]]}}, "structure_relaxed_by_dft": {"cubic_cell_side_angstrom": 10.699, "positions_angstrom": {"Hf": [[8.358, 3.487, 0.667], [3.667, 4.306, 3.75], [5.32, 2.463, 0.853], [8.139, 7.39, 5.554], [5.483, 7.846, 0.39], [4.767, 8.006, 4.344], [9.862, 10.269, 3.2], [10.258, 8.54, 0.38], [6.93, 1.322, 3.655], [9.472, 3.229, 8.254], [0.937, 3.158, 2.377], [4.592, 0.243, 9.258], [9.791, 8.675, 7.899], [1.938, 0.636, 4.363], [3.442, 5.517, 6.799], [1.328, 7.655, 4.998], [5.44, 4.96, 9.559], [2.179, 3.572, 9.398], [7.956, 0.048, 0.285], [1.526, 0.531, 7.827], [6.657, 4.048, 6.011]], "O": [[10.042, 10.618, 1.046], [1.824, 6.845, 6.882], [0.918, 10.629, 9.724], [6.198, 6.873, 9.207], [6.287, 10.117, 7.928], [6.117, 7.872, 5.867], [7.935, 8.1, 7.499], [6.607, 3.506, 10.249], [10.294, 4.514, 2.982], [2.995, 1.75, 8.728], [0.504, 6.809, 3.325], [3.258, 10.122, 7.947], [5.122, 3.974, 2.312], [2.707, 5.636, 4.95], [8.951, 1.814, 9.861], [2.956, 10.533, 2.917], [2.603, 3.744, 7.351], [0.356, 4.65, 8.697], [7.921, 5.481, 6.073], [5.149, 1.148, 2.553], [6.331, 0.991, 5.578], [1.332, 5.668, 10.589], [0.926, 9.346, 7.308], [1.523, 2.582, 0.395], [10.01, 2.59, 1.252], [6.237, 0.811, 10.37], [0.48, 2.174, 8.702], [4.602, 9.365, 1.314], [8.87, 0.542, 7.061], [10.102, 7.657, 6.037], [8.943, 1.07, 4.463], [9.065, 9.591, 9.607], [1.317, 8.188, 1.085], [5.341, 4.77, 7.53], [2.488, 2.618, 3.72], [5.259, 5.768, 4.213], [7.954, 6.75, 3.537], [9.804, 2.964, 6.307], [3.097, 8.689, 5.472], [3.03, 7.538, 3.247], [5.933, 9.535, 3.755], [9.421, 8.422, 2.186], [6.996, 3.206, 4.244], [7.255, 8.837, 0.76], [5.838, 7.448, 2.51], [5.28, 1.722, 7.925], [0.511, 0.888, 5.978], [10.262, 7.239, 9.226], [3.539, 6.816, 0.6], [4.493, 3.529, 5.549], [7.275, 2.148, 1.652], [8.454, 9.116, 4.365], [5.934, 5.824, 0.714], [3.836, 0.954, 0.472], [2.97, 1.121, 6.09], [7.976, 4.904, 1.989], [0.738, 9.525, 4.231], [2.267, 4.831, 2.323], [4.291, 7.358, 7.402], [3.294, 5.524, 9.015], [0.456, 1.258, 3.159], [9.881, 6.361, 0.736], [2.225, 7.946, 9.269], [4.945, 8.933, 9.458], [7.525, 2.888, 7.449], [9.0, 4.717, 9.77], [7.878, 10.599, 2.38], [4.06, 3.612, 10.357]], "Si": [[10.404, 5.702, 9.876], [2.58, 6.609, 10.027], [4.105, 0.052, 1.852], [9.673, 1.407, 5.889]], "Ti": [[2.73, 8.389, 7.546], [7.359, 8.716, 2.821], [0.116, 1.357, 10.536], [6.306, 5.552, 2.546], [2.008, 6.786, 2.062], [3.868, 2.399, 6.923], [6.942, 0.966, 7.198], [9.54, 6.088, 2.585], [6.008, 8.186, 7.887]]}}, "run_times": ["melt and quench on the learned potential PET-MAD-S 1.6 (with VASP's single points, to correct its pressure), 6 runs (99 to 102 atoms): 7,643 to 8,958 s each on 4 vCPUs (AMD EPYC, Intel Xeon).", "r²SCAN+rVV10 relaxation in VASP, 6 runs (99 to 102 atoms): 485 to 2,100 s each on 16 vCPUs (AMD EPYC, Intel Xeon).", "r²SCAN response to a field in VASP, 4 runs (99 to 102 atoms): 884 to 2,368 s each on 16 vCPUs (AMD EPYC, Intel Xeon).", "r²SCAN+rVV10 force constants in VASP, 4 runs (99 to 102 atoms): 662 to 883 s each on 16 vCPUs (AMD EPYC, Intel Xeon).", "r²SCAN+rVV10 elastic constants in VASP, 6 runs (99 to 102 atoms): 850 to 2,751 s each on 16 vCPUs (AMD EPYC, Intel Xeon).", "HSE06 levels in VASP, 4 runs (99 to 102 atoms): 264 to 379 s each on 16 vCPUs (AMD EPYC).", "r²SCAN optical spectrum in VASP, 4 runs (99 to 102 atoms): 771 to 1,063 s each on 16 vCPUs (AMD EPYC)."]}